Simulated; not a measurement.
{"step": "MoOI4* → MoI4* + O*", "face": "hexagonal MoSi₂(10-11)", "about": "Part of a network of reactions for the thermal atomic layer deposition of MoSi2 on itself. The slab was cut from the crystal at rev-vdW-DF2's lattice (a = 4.612, c = 6.600 Å), and is 6.8 Å thick, with its lowest 45% of atoms held and Si outermost. In rev-vdW-DF2 it had the lowest surface energy, by only 0.7%, of 24 endings of 6 low-index faces that aren't polar, each in its smallest cell, at chemical potentials midway between those of the film's equilibria with its two neighbouring solids. In rev-vdW-DF2's tests of this slab with Cl, CO and an adatom, a finer k-mesh than the energies' moved an energy of adsorption by up to 0.02 eV (1.5%), a wider cell (where the site was the same) by 0.02 eV (1.3%), and more held layers by 0.03 eV (2.0%), where the percentages are of those energies' mean size. The solid MoSi2 of a cycle's reactions is the usual form, against which this one's static energy is +0.028 eV an atom in rev-vdW-DF2. The film is taken to be this form of the crystal, though it may grow in another, or be amorphous.", "method": "Plane-wave PAW DFT in our DFT code. rev-vdW-DF2 made the structures and vibrations, from starts that learned potentials proposed, and r²SCAN+rVV10, optB88-vdW and RPBE are single points on those structures. optB88-vdW is close kin to rev-vdW-DF2, so their agreement shows little, and RPBE has no dispersion, so it binds large fragments too weakly. A star marks what is adsorbed. Each fragment is alone in its cell on a clean face, where a film that grows is crowded and rough. Energies are electronic, with no zero-point energy unless they say so. The slab is Mo18Si42, with its lowest 27 atoms held, in a cell of 1.07 nm² by 25 Å, with a dipole correction. Its k-mesh is 2×2 shifted for structures and 3×3 for energies, which are extrapolated from a Gaussian smearing of 0.2 eV. Each energy had a search for lower electronic states. rev-vdW-DF2's also tested for a magnet, and the other methods have spin only where it found one. Wavenumbers are with the slab held still, so by the reduced mass the stretch of a bond to one of its atoms is too low, by up to about half where that atom is much the lighter. Reactants and products are each at their lowest found, and apart, from runs that aren't among those timed here. For a metal complex that any cycle doses, a whole silane, H2, O2, O3 and N2O, that is only among the forms in which it lands from the gas. Free molecules and solids were relaxed in rev-vdW-DF2 too, in cells and meshes of their own, and each method has one cutoff for them and the slab. Atoms count as bonded within 1.22 times the sum of their covalent radii plus 0.1 Å, and hollows of different stacking aren't told apart.", "search": "The learned potential PET-MAD began 18 scans and 40 guesses with the bonds half made, and refined the lowest, which it also tried at 24 other places. Another learned potential climbed from 32 copies of the lowest tops. DFT tried 2 of the lowest paths, and a lower one may exist. Moves between sites and conformers are taken to be faster than the step. One calculator jumped between all these structures, which is the likely cause of any warning on its trajectory's energy.", "known_errors": ["Against 15 barriers of small molecules on Ru, Rh, Ir and NiAl, derived from measurements (three are those of functionals that match molecular beams, one of them RPBE), the mean absolute error was 0.41 eV (46% of the mean size) in rev-vdW-DF2, 0.50 (55%) in r²SCAN+rVV10, 0.35 (39%) in optB88-vdW and 0.16 (18%) in RPBE. On average rev-vdW-DF2 put the 7 from the gas 0.56 eV (77%) too low, the 5 splittings on the surface 0.29 eV (31%) too low and the 3 recombinations 0.28 eV (22%) too high. In rev-vdW-DF2, 29 differences between them of over 0.2 eV (0.87 on average) were 58% off, and 86% had the right sign. So rev-vdW-DF2 missed our pass mark (0.2 eV and 25%, with differences under 50% off and 85% right in sign). RPBE met it. Trends between faces are barely tested. No measured case had a halogen, a precursor or a large ligand, or was on Mo or a silicide.", "In all 26 whole reactions that were checked against tabulated enthalpies (of metal halides, carbonyls and RuO₄), all four methods put the way from the gaseous precursor to the film too far uphill, by a mean 1.6 to 1.9 eV a molecule (47% to 57% of the mean size). Their spread doesn't show this error, and how it's shared among the steps is unknown.", "A random 162 steps were searched again on PET-MAD alone, about three times as hard and from another seed. In rev-vdW-DF2 its top was over 0.1 eV lower (about 14% of a typical barrier) in 24, and that much higher in 11. Only 10 of the lower ones were converged saddles that lead to the products, and those were at most 0.5 eV lower.", "As a test of the program alone, VASP made r²SCAN+rVV10 single points on the same structures for 1099 steps of smaller fragments without spin. Its barriers differed from our DFT code's by a mean 0.004 eV (0.6% of their mean size), and by at most 0.03."], "outcome": "The top is a saddle that was converged on DFT's forces, with a negative curvature along its mode. DFT relaxations from its two sides gave the structures before and after it. Those could stop at 0.05 eV/Å, so either may be a shelf and no true minimum.", "top_above_the_reactants_eV": {"rev-vdW-DF2": 0.28, "r²SCAN+rVV10": 0.28, "optB88-vdW": 0.26, "RPBE": 0.26, "range": "0.02 eV, 7% of their mean size (0.02 eV without RPBE)"}, "top_above_the_free_molecule_eV": {"rev-vdW-DF2": -3.71, "r²SCAN+rVV10": -4.11, "optB88-vdW": -3.56, "RPBE": -1.56, "range": "2.55 eV, 79% of their mean size (0.55 eV without RPBE)", "signs": "agree"}, "reaction_energy_eV": {"rev-vdW-DF2": -0.65, "r²SCAN+rVV10": -0.81, "optB88-vdW": -0.65, "RPBE": -0.64, "range": "0.17 eV, 25% of their mean size (0.16 eV without RPBE)", "signs": "agree"}, "rates": {"about": "By transition-state theory, at kT/h over the highest in free energy of the top and the two sides, with no tunnelling, diffusion or count of equivalent paths. Where two fragments meet, a constant is per site, and is to be multiplied by both coverages. The adsorbate's atoms vibrate harmonically on a rigid slab, with imaginary modes and those under 50 cm⁻¹ raised to that, which understates the entropy of what is loosely bound.", "°C": [200, 300, 400], "forward": {"rev-vdW-DF2_zero_point_change_to_the_top_eV": -0.01, "rev-vdW-DF2_prefactor_over_the_top_at_300_°C_per_s": "2.6e+12", "log10_rate_constant_per_s": {"rev-vdW-DF2": [9.5, 10.0, 10.3], "r²SCAN+rVV10": [9.4, 10.0, 10.3], "optB88-vdW": [9.7, 10.2, 10.6], "RPBE": [9.7, 10.2, 10.5], "range": [0.3, 0.2, 0.3], "range_without_RPBE": [0.3, 0.2, 0.3]}}, "backward": {"rev-vdW-DF2_zero_point_change_to_the_top_eV": -0.01, "rev-vdW-DF2_prefactor_over_the_top_at_300_°C_per_s": "4.5e+12", "log10_rate_constant_per_s": {"rev-vdW-DF2": [2.8, 4.5, 5.8], "r²SCAN+rVV10": [1.1, 3.1, 4.6], "optB88-vdW": [3.1, 4.8, 6.0], "RPBE": [3.3, 4.9, 6.1], "range": [2.2, 1.8, 1.5], "range_without_RPBE": [2.0, 1.7, 1.4]}}, "from_the_gas": {"about": "Of an ideal gas that is trapped at every collision, and then either leaves or takes this step, on 15 sites a nm².", "collisions_per_site_and_s_at_10_Pa": [3200.0, 2900.0, 2700.0], "log10_chance_per_collision": {"rev-vdW-DF2": [0.0, 0.0, 0.0], "r²SCAN+rVV10": [0.0, 0.0, 0.0], "optB88-vdW": [0.0, 0.0, 0.0], "RPBE": [0.0, 0.0, 0.0], "range": [0.0, 0.0, 0.0], "range_without_RPBE": [0.0, 0.0, 0.0]}}}, "in_rev-vdW-DF2": {"apart": {"MoOI4*": "Mo to 1 Mo and 3 Si; I to 1 Si (×2); I to 1 Mo and 1 Si; O to 2 Si", "MoI4*": "Mo to 1 Mo and 3 Si; I to 2 Si (×2); I to 1 Mo and 1 Si", "O*": "O to 2 Si"}, "along_the_path": {"before": {"eV_against_the_top_on_the_structures_mesh": -0.26, "parting_Mo1–O6_Å": 2.31, "bonded": "Mo to 1 Mo and 3 Si; I to 1 Si (×2); I to 1 Mo and 1 Si; O to 2 Si"}, "top": {"eV_against_the_top_on_the_structures_mesh": 0.0, "parting_Mo1–O6_Å": 2.96, "bonded": "Mo to 1 Mo and 3 Si; I to 1 Si (×2); I to 1 Mo and 1 Si; O to 2 Si"}, "after": {"eV_against_the_top_on_the_structures_mesh": -0.91, "parting_Mo1–O6_Å": 3.29, "bonded": "Mo to 2 Mo and 3 Si; I to 1 Si (×2); I to 1 Mo and 1 Si; O to 2 Si"}}, "at_the_top": {"bonds_to_the_slab_Å": {"Mo1–Si(s)": [2.46, 2.49, 2.53], "Mo1–Mo(s)": [3.1], "I2–Si(s)": [2.72], "I4–Si(s)": [2.69], "I5–Mo(s)": [2.9], "I5–Si(s)": [2.92], "O6–Si(s)": [1.68, 1.78]}, "own_bonds_Å": {"Mo1–I2": 3.02, "Mo1–I3": 2.78, "Mo1–I4": 2.92, "Mo1–I5": 2.79}, "bader_charge_e": -2.08, "bader_charges_e": {"Mo1": 0.64, "I2": -0.28, "I3": -0.34, "I4": -0.24, "I5": -0.25, "O6": -1.6}, "work_function_eV": {"clean": 5.07, "with_it": 5.19}, "d_band_centre_of_the_bonded_atoms_when_clean_eV": -0.1, "largest_move_of_a_slab_atom_Å": 0.36, "wavenumbers_cm-1": "35 37 37 51 53 65 80 86 92 102 106 116 165 182 221 226 445 600", "structure_Å": "Mo1 0.00 0.00 1.20; I2 -2.31 -1.42 2.53; I3 0.63 0.66 3.82; I4 -1.75 2.25 1.82; I5 2.12 -1.77 1.62; O6 1.86 2.30 1.08; Mo(s) 2.02 -0.66 -1.05; Si(s) 0.11 1.06 -1.09; Si(s) -2.14 -0.36 0.04; Si(s) -0.28 -2.17 0.00; Si(s) -3.01 2.17 -0.55; Si(s) 1.24 3.30 -0.12; Si(s) 3.08 1.50 0.05"}}, "notes": ["Past the top further bonds part, to give MoI3* + I* + O*, so the path doesn't end at the equation's products, and any backward rate follows only from detailed balance.", "No barrier was sought between the gas and its adsorbed state."], "doubts": ["Some of these results are doubtful; see the notes after them."], "notes_on_the_results": {"doubts": ["MoI4* moves an atom of the slab by 1.04 Å, so it doesn't simply lie on the face as that was cut.", "On a rigid slab the saddle has no imaginary mode, so its lowest one is left out of the rates."]}, "run_times": ["a search for a fragment's poses with the learned potential PET-MAD (66 atoms): 458 s on 16 vCPUs (AMD EPYC).", "a search for a step's saddles with the learned potential PET-MAD (66 atoms): 627 s on 16 vCPUs (AMD EPYC).", "rev-vdW-DF2 search for a saddle and its ends in our DFT code, with the learned potential PET-MAD choosing the steps, 2 runs (66 atoms): 215 to 295 s each on 16 vCPUs (AMD EPYC).", "rev-vdW-DF2 relaxation of a slab in our DFT code (60 atoms): 35 s on 16 vCPUs (Intel Xeon).", "rev-vdW-DF2 single point on a slab in our DFT code, with a search for lower electronic states, 3 runs (60 to 66 atoms): 21 to 345 s each on 16 vCPUs (AMD EPYC, Intel Xeon).", "r²SCAN+rVV10 single point on a slab in our DFT code, with a search for lower electronic states, 2 runs (60 to 66 atoms): 94 to 190 s each on 16 vCPUs (Intel Xeon).", "optB88-vdW single point on a slab in our DFT code, with a search for lower electronic states, 2 runs (60 to 66 atoms): 38 to 49 s each on 16 vCPUs (AMD EPYC, Intel Xeon).", "RPBE single point on a slab in our DFT code, with a search for lower electronic states, 2 runs (60 to 66 atoms): 20 to 33 s each on 16 vCPUs (AMD EPYC, Intel Xeon).", "searches for saddles and their ends with a learned potential, and not DFT (66 atoms): 27 s on one shared H100.", "rev-vdW-DF2 force constants of an adsorbate by finite differences in our DFT code (66 atoms): 241 s on 16 vCPUs (AMD EPYC)."]}